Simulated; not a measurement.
{"formula": "MnIn2GeO6", "space_group": "R3", "property": "electric field gradients and quadrupole couplings", "method": {"name": "r²SCAN+U (U = 1.7 eV on Mn)", "program": "dft", "known_error": "In our tests on 74 crystals, none a known magnet or with a U, 83 quadrupole couplings lay typically 10% from the measured ones, but small ones can be far off, and in four salts with nearly degenerate d orbitals Fe's Mössbauer splittings were mostly 1.6 to 3 times too large."}, "notes": ["The gradients are for atoms at rest. Vzz is the tensor's principal value of largest size. A coupling is the size of eQVzz/h, for the isotope's tabulated quadrupole moment Q (Stone, IAEA, INDC(NDS)-0833, 2021). A site's number counts its element's sites in the structure's order.", "Spin–orbit coupling is left out, which can move the gradients at and beside In. In our tests it moved some heavy elements' by next to nothing, and Bi's in Bi₂Se₃ by over half.", "The gradients are those of the magnetic state, whose order, uneven filling of the orbitals or slight distortion can give a site a gradient or an asymmetry that the structure's symmetry forbids. Where it makes a site's atoms differ, the largest is given. An NQR line leaves out the hyperfine field of that order, which would split it.", "The remaining notes are on the crystal's structure and ground state.", "In our tests on oxides of divalent Mn or Ni, the gap in r²SCAN with a U was mostly too narrow, by up to 1.8 eV.", "r²SCAN+U can choose the wrong magnetic order, or give one to a crystal that really has none."], "caution": "Some of these results are doubtful; see the notes after them.", "values": {"sites": {"Mn": {"Vzz_1e21_V_per_m2": 3.13, "asymmetry": 0.0, "isotope": "55Mn", "quadrupole_coupling_size_MHz": 25.0, "highest_NQR_line_MHz": 7.5}, "In1": {"Vzz_1e21_V_per_m2": 8.78, "asymmetry": 0.0, "Vzz_axis": "along c", "isotope": "115In", "quadrupole_coupling_size_MHz": 164, "highest_NQR_line_MHz": 27.3}, "In2": {"Vzz_1e21_V_per_m2": 3.53, "asymmetry": 0.0, "Vzz_axis": "along c", "isotope": "115In", "quadrupole_coupling_size_MHz": 65.8, "highest_NQR_line_MHz": 11.0}, "Ge": {"Vzz_1e21_V_per_m2": 0.85, "asymmetry": 0.0, "isotope": "73Ge", "quadrupole_coupling_size_MHz": 4.02, "highest_NQR_line_MHz": 0.669}, "O1": {"Vzz_1e21_V_per_m2": -5.28, "asymmetry": 0.47, "isotope": "17O", "quadrupole_coupling_size_MHz": 3.27, "highest_NQR_line_MHz": 0.942}, "O2": {"Vzz_1e21_V_per_m2": 6.96, "asymmetry": 0.98, "isotope": "17O", "quadrupole_coupling_size_MHz": 4.31, "highest_NQR_line_MHz": 1.14}}}, "structure": {"cell": {"a": 5.315, "c": 14.107}, "sites": [["Mn", "3a", 0, 0, 0], ["In", "3a", 0, 0, 0.2184], ["In", "3a", 0, 0, 0.7261], ["Ge", "3a", 0, 0, 0.5157], ["O", "9b", 0.0096, 0.7248, 0.6057], ["O", "9b", 0.0446, 0.3425, 0.1154]], "relaxed_in": "r²SCAN+U (U = 1.7 eV on Mn)", "starting_structure": "a calculated one from the Alexandria database"}, "ground_state": {"method": "r²SCAN+U", "program": "dft", "energy_above_hull_meV_per_atom": 37, "magnetic_order": "antiferromagnetic"}, "notes_on_the_results": {"notes": ["By Löwdin's projections, In1's p orbital along the axis of Vzz holds 0.39 electrons, and the two across it 0.40 each on average; In2's p orbital along the axis of Vzz holds 0.38 electrons, and the two across it 0.41 each on average. These counts move charge from anions to cations, so they compare only between sites with like neighbours, and to about 0.03 electron. In our tests an imbalance of under 0.2 electron followed the gradient poorly.", "Where the asymmetry is near 1, Vzz's sign and axis say little."]}, "run_times": {"this_property": ["r²SCAN+U single point with electric field gradients (20 atoms, 216 k-points, spin-polarised): 91 s on 16 vCPUs (AMD EPYC).", "r²SCAN+U single point (20 atoms, 216 k-points, spin-polarised): 1.8 min on 16 vCPUs (AMD EPYC).", "Together these used 53 vCPU-minutes."]}}